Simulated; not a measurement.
{"formula": "W2Ni3Si", "space_group": "Amm2", "property": "magnetic ground state among collinear orders", "method": {"name": "r²SCAN", "program": "dft", "known_error": "On metals of V to Ni other than oxides and halides in our tests, it told rightly whether a magnet has a net moment or is an antiferromagnet in 82 of 96, made strong magnets' net moments 14% too large on average, and gave moments to 13 of 22 that have no magnetic order. Its competing phases and elements may have used any of our builds. Put on one zero, their energies agreed within 0.13 meV per atom in nine of ten, but about one magnetic run in fifty ended in another state."}, "notes": ["The moments are spins alone, and a site's is that within a sphere whose radius is about 0.4 of its atom's shortest bond.", "A label such as W1 counts that element's sites, in the structure's order.", "The values with spin–orbit coupling rest on a further run, with no atom moved and the spins started along c. All the others leave it out.", "The polarisation is averaged over about 0.1 eV.", "Moments that are too large can reverse the polarisation's sign, as they do in iron.", "In our tests r²SCAN made most magnetic metals' net moments too large, a few by over half. A weak moment can be several times too large, and even a large one may not be real."], "caution": "Some of these results are doubtful; see the notes after them.", "values": {"magnetic_order": "ferromagnetic", "kind_of_order_is_decided_in_this_method": false, "net_moment_μB_per_formula_unit": 0.49, "magnetisation_T": 0.079, "site_moments_μB": {"W1": 0.07, "Ni1": 0.28, "Ni3": 0.05, "Ni4": 0.26}, "spin_polarisation_at_fermi_level_percent": 19, "with_spin_orbit": {"sizes_of_spin_moments_μB": {"Ni": {"from": 0.01, "to": 0.24}}, "net_spin_moment_μB_per_formula_unit": 0.41}, "without_it_on_the_same_k_points": {"sizes_of_spin_moments_μB": {"Ni": {"from": 0.01, "to": 0.24}}, "net_spin_moment_μB_per_formula_unit": 0.4}, "list_of_orders": [{"order": "parallel spins", "energy_meV_per_magnetic_atom": 0}, {"order": "spins opposed in all of the Ni1–Ni1 pairs at 7.55 Å", "energy_meV_per_magnetic_atom": 1.4}, {"order": "no moments", "energy_meV_per_magnetic_atom": 5.1}]}, "structure": {"cell": {"a": 7.553, "b": 4.733, "c": 8.073}, "sites": [["W", "4c", 0.1831, 0, 0], ["W", "4c", 0.3095, 0, 0.3304], ["Ni", "2a", 0, 0, 0.4962], ["Ni", "2b", 0.5, 0, 0.8494], ["Ni", "4c", 0.2592, 0, 0.6603], ["Ni", "4d", 0, 0.2467, 0.2501], ["Si", "4e", 0.5, 0.2469, 0.0858]], "relaxed_in": "r²SCAN", "starting_structure": "a calculated one from the Materials Project"}, "ground_state": {"method": "r²SCAN", "program": "dft", "energy_above_hull_meV_per_atom": 93}, "notes_on_the_results": {"notes": ["By their coarse meshes of k-points, the list's energies can be several meV off.", "The crystal lies 93 meV per atom above another structure of this formula, one from our own calculations in space group R-3m.", "The magnetic order is undecided, since the lowest states are too close to rank with confidence. One of them has opposed spins and no net moment, and the values are for another. DFT often gives a metal weak moments that the real one lacks, so this one's may not be real.", "This is the lowest state found from ten collinear starts. The list's distances and energies, per magnetic atom, are from rougher runs with fewer k-points, on the structure relaxed from parallel spins. With the full k-points, and relaxed only where that promised a gain, the best other state lies 0.6 meV per magnetic atom higher. The atoms that count as magnetic here are half of the Ni."]}}